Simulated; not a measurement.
{"material": "amorphous Si₈₂Mg₁₈ oxide", "nominal_atomic_percent": {"Mg": 6.38, "O": 64.54, "Si": 29.08}, "how_its_cells_were_made": "The learned potential PET-MAD-S 1.6 cooled 6 melts of about 100 atoms (starting temperature 4000 to 4400 K) at 88 to 96 K/ps, with its pressure corrected to DFT's, to 45% of their starting temperature, and then to 300 K in a few ps. VASP, in r²SCAN+rVV10 without spin, then relaxed each glass's atoms and volume at 0 K. Springs kept the hot anions from pairing. So fast a quench leaves more disorder than a real glass has, and the composition may really crystallise or unmix.", "cells": 6, "density": {"method": "The volume that VASP's r²SCAN+rVV10 gave after the learned potential's quench.", "known_error": "It was 4% from the measured density (root mean square) in 45 oxide glasses and dense films.", "g_per_cm3": 2.37}, "thermal_conductivity": {"method": "Calculated by the harmonic theory of Allen and Feldman, in r²SCAN+rVV10 without spin, by our plane-wave PAW DFT code. That relaxed each cell's atoms again at its volume, to 0.003 eV/Å, and found its force constants by perturbation theory, at 500 eV and Γ. They were interpolated to 4×4×4 wavevectors, with the long-ranged forces of the Born charges. A mode's diffusivity sums its couplings to the others by the heat flux, and we gave that sum's delta function a Gaussian's standard deviation of 1.4 to 1.5 meV, which is four spacings of the lower half of the modes. The modes have Bose–Einstein statistics, and the structure is frozen at every temperature. Anharmonicity, the long free paths of sound waves, any electrons' heat and a film's interfaces are left out.", "known_error": "It usually reads low, and it failed its check on films. For about 55 bulk oxide glasses at room temperature, it gave a median 0.8 of the measured value, and 0.65 to 1.1 for eight in ten. About a quarter of those were measured as diffusivities, which we multiplied by our own heat capacities. For 19 oxide and nitride films the median was 0.8 too, but that range was 0.5 to 1.6, and it predicted the changes between one laboratory's films no better than assuming none. In–Zn and In–Ga–Zn oxides read 0.45 to 0.75, and no oxide of Hf or Zr could be checked. Other temperatures are nearly unchecked, and the cold values can be much lower still, as Si₃N₄'s was at 100 K.", "numerical_tests": "In tests on three to fourteen oxide cells each, other k-points, a higher cutoff or HSE06 moved the value at 300 K by under 2%. Twice the atoms moved Al₂O₃'s by 2%, and SiO₂'s by −1 ± 8%. VASP's force constants, with our own sum, agreed within 3% in two cells.", "cautions": ["Some of these results are doubtful; see the notes after them."], "at_300_k_w_per_m_k": 0.954, "its_standard_error_over_the_cells": 0.03, "by_cell_at_300_k_w_per_m_k": {"1": 0.943, "2": 0.939, "3": 0.998, "4": 1.05, "5": 0.9, "6": 0.89}, "thermal_diffusivity_at_300_k_mm2_per_s": 0.531, "by_temperature_w_per_m_k": {"100 K": 0.47, "150 K": 0.66, "200 K": 0.791, "250 K": 0.884, "300 K": 0.954, "400 K": 1.05, "500 K": 1.11, "600 K": 1.15}, "notes_on_the_results": {"cautions": ["In cell 3, some interpolated modes away from Γ are imaginary, and are left out."]}}, "minimum_thermal_conductivity": {"method": "Cahill and Pohl's formula, for comparison, with the speeds of sound from Voigt's averages of VASP's r²SCAN+rVV10 elastic constants. For those a learned potential proposed how the ions follow a strain.", "known_error": "For about 75 oxides and nitrides, the value at 300 K was a median 1.0 times the measured one, and 0.7 to 1.6 for eight in ten. Such cells' Young's moduli average about a fifth under the measured ones, so the speeds are probably a tenth low.", "longitudinal_and_transverse_speeds_km_per_s": [5.97, 3.55], "at_300_k_w_per_m_k": 1.1, "at_high_temperature_w_per_m_k": 1.3}, "thermodynamics": {"method": "Our harmonic sums over the same r²SCAN+rVV10 modes of our DFT code, at constant volume.", "known_error": "They weren't checked against measurements. They leave out anharmonicity, expansion, the glass transition and the configurational entropy.", "heat_capacity_j_per_g_k": {"100 K": 0.268, "150 K": 0.426, "200 K": 0.558, "250 K": 0.667, "300 K": 0.757, "400 K": 0.894, "500 K": 0.986, "600 K": 1.05}, "vibrational_entropy_at_300_k_j_per_k_and_mole_of_atoms": 14.4, "zero_point_energy_mev_per_atom": 101.0}, "vibrations": {"method": "Our sums over the same harmonic r²SCAN+rVV10 modes and Allen–Feldman diffusivities of our DFT code, with the cells pooled. A participation ratio is 1 where all atoms share a mode's energy equally.", "known_error": "They weren't checked against measurements. In four cells of various glasses, VASP's wavenumbers agreed within about 5 cm⁻¹ (root mean square). So small a cell describes the lowest band poorly, and overstates a localised mode's participation ratio.", "columns": ["per cent of the modes", "their mean diffusivity in mm²/s", "per cent of the conductivity at 300 K", "their mean participation ratio at Γ", "per cent of the infrared intensity at Γ, by the Born charges of every cell"], "by_wavenumber_per_cm": {"0 to 100": [5.7, 0.975, 17.1, 0.49, 0.1], "100 to 200": [11.9, 0.777, 27.4, 0.49, 0.7], "200 to 300": [12.5, 0.615, 21.2, 0.47, 1.8], "300 to 400": [13.6, 0.454, 15.2, 0.48, 4.8], "400 to 500": [12.5, 0.345, 9.3, 0.46, 11.4], "500 to 600": [6.6, 0.278, 3.3, 0.37, 4.7], "600 to 700": [4.9, 0.294, 2.1, 0.35, 2.6], "700 to 800": [6.2, 0.27, 1.9, 0.3, 4.4], "800 to 900": [5.2, 0.139, 0.7, 0.2, 6.0], "900 to 1000": [4.2, 0.094, 0.3, 0.1, 16.9], "1000 to 1100": [8.0, 0.179, 0.7, 0.19, 29.9], "1100 to 1200": [6.6, 0.258, 0.7, 0.19, 13.1], "1200 to 1300": [2.1, 0.217, 0.1, 0.08, 3.6]}}, "dielectric_response": {"method": "Perturbation theory in r²SCAN+rVV10 by our DFT code, on a shifted 2×2×2 mesh, with the ions' part from the harmonic modes at Γ. One soft mode can dominate that part in a cell, so these are medians over every cell.", "known_error": "These weren't themselves checked against measurements. In 356 oxide cells both constants were a median 2% above those of a method in VASP, whose static constant erred by about 25% against measured oxides. That one was 1.6 to 1.8 times too high for five of nine films with much La or Zr, and only 0.4 to 0.6 of the four highest measured constants, those of Nb₂O₅, SrTa₂O₆, LaLuO₃ and a bismuth borate.", "electronic_dielectric_constant": 2.25, "static_dielectric_constant": 4.68, "mean_born_charges_e": {"Mg": 1.99, "O": -1.63, "Si": 3.18}}, "run_times": ["r²SCAN+rVV10 relaxation, perturbation theory with a field and Allen–Feldman sums in our DFT code, 6 runs (99 to 101 atoms): 317 to 486 s each on 16 vCPUs (AMD EPYC)."]}